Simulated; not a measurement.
{"formula": "CuNbO3", "space_group": "C2/m", "property": "point defect", "of": {"defect": "Ni on Nb's site", "site": ["Nb", "4h", 0, 0.2015, 0.5]}, "method": {"name": "r²SCAN supercell at one k-point, searched from several starting structures in PBEsol, relaxed in VASP, given its energies by single points in our DFT code, corrected for its size, and set against HSE06's band edges", "program": "VASP 6.6.1 for the supercells' structures, with our DFT code for their energies, our DFT code for the band edges and the permittivity, our DFT code for the search for higher spins, and pydefect 0.10.1 for the correction", "known_error": "Twenty-nine levels of Ti to Cu, nearly all in tetrahedral semiconductors, were 0.2 eV from measured ones on average, but both in gaps of over 3.5 eV were 0.8 too high; formation energies were 0.5 eV off for Schottky and Frenkel pairs, nearly all in halides, and a like calculation of neutral oxygen vacancies was 0.8 eV off. All those tests but the oxygen vacancies' had VASP's energies for the supercells, and not our DFT code's. For those energies the cells weren't relaxed again in our DFT code, which would usually change the energies only slightly."}, "notes": ["Where Ni has a partly filled d or f shell, its levels are less sure, since r²SCAN misplaces such a shell.", "Only the nearest neighbours are listed, so longer bonds may be left out.", "The remaining notes are on the crystal's structure and ground state.", "r²SCAN binds monovalent Cu in oxides too weakly against divalent Cu and the metal, by about 0.1 eV for each Cu atom in our test against measurement. So it makes Cu₂O unstable against CuO and Cu, though the real one is stable.", "r²SCAN puts Cu's and Ag's filled d levels too high, so such a compound's gap is typically 0.8 to 1.5 eV too narrow, and can close."], "caution": "Some of these results are doubtful; see the notes after them.", "structure": {"cell": {"a": 9.545, "b": 8.549, "c": 6.746, "beta": 90.47}, "sites": [["Cu", "4g", 0, 0.1536, 0], ["Cu", "4i", 0.2184, 0, 0.2057], ["Nb", "4h", 0, 0.2015, 0.5], ["Nb", "4i", 0.2519, 0, 0.7297], ["O", "4i", 0.1287, 0, 0.4435], ["O", "4i", 0.3161, 0, 0.9803], ["O", "8j", 0.0956, 0.1636, 0.761], ["O", "8j", 0.131, 0.3381, 0.3913]], "relaxed_in": "r²SCAN", "starting_structure": "a measured one from the Crystallography Open Database"}, "values": {"host_band_gap_eV": 2.21, "stable_charges": null, "transition_levels": [{"charges": "0/-1", "above_valence_band_eV": null, "below_conduction_band_eV": null}, {"charges": "-1/-2", "above_valence_band_eV": null, "below_conduction_band_eV": null}, {"charges": "-2/-3", "above_valence_band_eV": null, "below_conduction_band_eV": null}], "formation_energy_with_fermi_level_at_valence_band_top_eV": {"0": null, "-1": null, "-2": null, "-3": 4.47}, "formation_energy_with_fermi_level_in_mid_gap_eV": 1.16, "growth_for_these_energies": {"favours_the_defect": "most", "chemical_potentials_from_elements_at_0_K_eV": {"Ni": -1.2, "Nb": -6.26}, "in_equilibrium_with": ["the phases into which the crystal would decompose, in its place", "solid CuO from the Materials Project", "solid NiNb₂O₆ from the Materials Project"]}, "unpaired_electrons": {"-1": null, "-2": 1, "-3": 2}}, "ground_state": {"method": "r²SCAN", "program": "our DFT code", "energy_above_hull_meV_per_atom": 32, "magnetic_order": "none"}, "notes_on_the_results": {"notes": ["Charges from −1 to −3 were calculated, in a supercell of 80 atoms whose images lie 10.9 Å apart. There, at one mean-value k-point, away from Γ, VASP relaxed 14 defect structures with PBEsol, and then, with r²SCAN, the best at each charge that the defect held. A relaxation stops, often at its first step in the second functional, once it is predicted to gain under 4 meV more in the first or 8 meV in the second, and that gain is counted. One that runs out of steps may have up to 50 meV left. The size correction (after Kumagai and Oba) uses a static permittivity of 10 to 26 by axis. Of two sites it is on the one that is lowest at a charge of −3, by 1.04 eV in PBEsol. Its other charges were started only there, and on another site its levels may differ.", "Aligned by the mean electrostatic potential, HSE06's valence-band top lies 0.71 eV below r²SCAN's, and its conduction-band bottom 0.26 eV above r²SCAN's, whose gap is 1.24 eV with the supercell's settings. Unless it is said below, a deep level stays put while those edges move, so its depth changes by that edge's shift.", "The formation energies and levels are from single points in our DFT code with r²SCAN, at the same k-point, on the structures that VASP relaxed: the perfect cell's and the defect's at charges of −1, −2 and −3. The elements' energies are our DFT code's too, as the chemical potentials are. The structures, the spins, the orbitals that decide which states count, the band masses and the relaxation that follows a capture are VASP's. So are r²SCAN's own gap and band edges above.", "The level (0/−1) isn't settled: at a charge of 0, not every starting structure settled in the search for a distortion that traps its hole. It isn't known whether the defect can turn positive.", "At a charge of −3, with two unpaired electrons and 83% of the atoms' spin on one Ni, it has 6 O at 1.92 to 2.09 Å, where Nb had 6 O at 1.87 to 2.15 Å. At a charge of −2, with one unpaired electron and 68% of the atoms' spin on one Ni, it has 6 O at 1.86 to 2.11 Å, where Nb had 6 O at 1.87 to 2.15 Å. At a charge of −1, it has 6 O at 1.86 to 1.94 Å, where Nb had 6 O at 1.87 to 2.15 Å.", "These energies put the crystal 32 meV per atom above its competing phases of other formulas, so it is taken as level with them, which narrows the chemical potentials' range or fixes them.", "Where a closed shell's last filled and first empty orbitals lay close in energy and were at least partly localised, our DFT code relaxed it in r²SCAN both without spin and as a triplet. For the charge of −1, where they lay 0.31 eV apart, the triplet puts a hole into the valence band, and so isn't counted as a state of the defect; its total energy is 0.44 eV lower than the closed shell's. With the true, wider gap the defect might hold such a triplet, so the spin at −1 is unsure in r²SCAN. No state with opposed spins and no net moment was sought.", "The following capture's numbers are only for information, and aren't settled, since the energy of one of its two charges isn't. At a charge of −2 the defect can capture an electron from the conduction-band bottom, which frees 1.33 eV. The energy that the atoms then give to phonons is too sensitive to the small forces that were left on the initial structure, so it isn't given, and nor is what follows from it. Any error in HSE06's gap passes into these energies. Transitions within Ni's own d or f shells weren't calculated. The electron is taken from its band's edge, though by this method it first traps itself in this crystal, by perhaps 0.23 eV, which would lower the zero-phonon line by as much.", "This method gives each carrier all of its band edge's move from r²SCAN to HSE06, or none of it, though a carrier may really take a part. Carriers that several atoms near the defect share are given none, which may leave the calculated state too low at a charge of −1 and −2. So the energy at a charge of −1 or −2 turns on that, and isn't settled. That leaves the list of stable charges and the levels (0/−1), (−1/−2) and (−2/−3) unsettled.", "These further numbers aren't settled. At a charge of 0 the search for a trapped hole found one that is bound by 0.46 eV, but its level reached the gap's other edge, where this method can't follow it. The distortion that traps the hole costs 0.24 eV, so that its light would peak at 1.50 eV. With a calculated band mass of 15 free-electron masses, a hydrogen-like model would bind the hole at a charge of 0 by roughly 0.71 eV, though it doesn't hold for so tight an orbit.", "These numbers aren't settled, and are only for information. The charges that came out stable are 0, −1, −2 and −3. With the Fermi level at the valence-band top, the formation energy came out at 2.77 eV or less at a charge of 0, 2.91 eV at −1 and 3.59 eV at −2. A bound isn't a run's energy, but that of the next charge with a weakly bound carrier added. Counted from the valence-band top, the runs put the level (−1/−2) at 0.68 eV and the level (−2/−3) at 0.88 eV.", "O₂ is taken as no richer than at 1000 K and 1 bar, and all else is at 0 K. With the Fermi level less than 0.72 eV below the conduction-band bottom its energy is below zero, so it would form until it had pushed the Fermi level back."]}, "run_times": {"this_property": ["Our DFT code, r²SCAN single point, 5 runs: from 9 s (20 atoms, 36 k-points) to 2.7 min (80 atoms, 1 k-point, charged cell) on 4 vCPUs, summing to 8.3 min.", "Our DFT code, HSE06 single point with band energies (20 atoms, 75 k-points, bands at 5 k-points): 4.6 min on 16 vCPUs (AMD EPYC).", "Our DFT code, r²SCAN single point with band energies (20 atoms, 72 k-points, bands at 4 k-points): 12 s on 4 vCPUs (AMD EPYC).", "Our DFT code, r²SCAN DFPT Γ-point phonons, permittivity and Born charges with their ground state (20 atoms, 96 k-points, further k-points of its own for the field's response): 1.8 min on 16 vCPUs (AMD EPYC).", "pydefect, finite-size charge corrections, 28 runs: 2 to 3 s each on 4 vCPUs, summing to 72 s.", "Our DFT code, r²SCAN relaxation of a supercell's atoms, to compare its spins, 2 runs (80 atoms, 1 k-point): 2.3 min (5 steps) and 11 min (spin-polarised, 8 steps) on 4 vCPUs (Intel Xeon).", "Its runs, timed or not, include those on the perfect crystal, and any on an element, but not those behind its hull of competing phases."]}}